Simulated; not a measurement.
{"formula": "LaPtGe2", "space_group": "Immm", "property": "plasma frequency and Fermi velocity", "method": {"name": "r²SCAN", "program": "The DFT code and BoltzTraP2 26.3.1", "known_error": "In our tests on 28 metals, its plasma frequencies missed the measured ones by 13% in the median and were mostly too high, most of all in the magnets Fe and FeSn, at 1.7 and 2.6 times the measured."}, "notes": ["BoltzTraP2 interpolated the bands from 766 irreducible k-points. The sums over the Fermi surface are at 300 K, without spin–orbit coupling. The plasma frequency is Drude's, unscreened. All electrons are taken to have one mean free path λ, which isn't calculated. Correlations that make electrons heavier are left out."], "values": {"plasma_frequency_eV": 3.23, "rms_fermi_velocity_1e5_m_per_s": 5.25, "resistivity_times_mean_free_path_1e-16_ohm_m2": 26.2, "lowest_plasma_frequency_eV": 2.32, "highest_plasma_frequency_eV": 3.9, "resistivity_times_mean_free_path_along_best_axis_1e-16_ohm_m2": 19.0, "resistivity_times_mean_free_path_along_worst_axis_1e-16_ohm_m2": 44.3}, "structure": {"cell": {"a": 4.503, "b": 8.889, "c": 16.689}, "sites": [["La", "4g", 0, 0.2429, 0], ["La", "4i", 0, 0, 0.2039], ["Pt", "8l", 0, 0.2453, 0.3503], ["Ge", "4i", 0, 0, 0.4262], ["Ge", "4j", 0.5, 0, 0.0742], ["Ge", "8l", 0, 0.3493, 0.1979]], "relaxed_in": "r²SCAN", "starting_structure": "a calculated one from the Alexandria database"}, "ground_state": {"method": "r²SCAN", "program": "dft", "energy_above_hull_meV_per_atom": 20, "magnetic_order": "none"}, "notes_on_the_results": {"notes": ["The plasma frequency is 3.90 eV along a, 3.27 along c and 2.32 along b, with a root mean square of 3.23. On their own k-mesh, these sums have 0.30 states per eV and atom at the Fermi level.", "The resistivity times λ is 19.0 × 10⁻¹⁶ Ω m² along a, 25.5 along c and 44.3 along b, with a harmonic mean of 26.2.", "The remaining notes are on the crystal's structure and ground state.", "The crystal lies 20 meV per atom above another structure of this formula, one built by analogy with a form of LaPtSi₂, in space group Cmcm."]}, "run_times": {"this_property": ["r²SCAN single point with band energies, 7 runs (16 atoms, 135 k-points): from 26 s (bands at 51 k-points) to 88 s (bands at 320 k-points) on 16 vCPUs, summing to 6.5 min.", "BoltzTraP2, band interpolation and Boltzmann transport, 4 runs (16 atoms, 6 bands): from 3 s (51 irreducible k-points) to 7 s (766 irreducible k-points) on 4 vCPUs (AMD EPYC), summing to 19 s.", "Together these used 1.8 vCPU-hours."]}}